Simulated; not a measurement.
{"formula": "CuMnGaSe3", "space_group": "Cm", "property": "electronic permittivity and Born charges", "method": {"name": "HSE06 perturbation theory, with the ions held, on the structure from r²SCAN, in its magnetic order and averaged over that order's domains", "program": "dft", "known_error": "In our tests of HSE06 on 15 magnetic insulators, beside four in which it gave no value or didn't finish, the electronic permittivity was typically 6% from the measured one, and no crystal's mean error was much over 10%, except in two compounds of Eu, whose values were 20 and 51% too high."}, "notes": ["The indices and the reflectance, at normal incidence, hold well below the gap and above the vibrations, and the polarisability is by Clausius and Mossotti's relation. A single permittivity is a mean over directions, and the single index and the reflectance follow from the mean electronic permittivity. The principal indices are listed lowest first, and the birefringence is their spread.", "Tensors have x along a and y in the plane of a and b, and a Born tensor is that of the atom at its site's listed position, with a row for each direction of the field. An element's sites are numbered in the structure's order.", "The structure's stability wasn't tested in HSE06.", "The remaining notes are on the crystal's structure and ground state.", "r²SCAN can choose the wrong magnetic order, or give one to a crystal that really has none."], "caution": "Some of these results are doubtful; see the notes after them.", "structure": {"cell": {"a": 13.312, "b": 3.984, "c": 5.724, "beta": 115.42}, "sites": [["Cu", "2a", 0, 0, 0], ["Mn", "2a", 0.3331, 0, 0.3249], ["Ga", "2a", 0.6611, 0, 0.6381], ["Se", "2a", 0.1585, 0, 0.8938], ["Se", "2a", 0.5013, 0, 0.2332], ["Se", "2a", 0.8334, 0, 0.5933]], "relaxed_in": "r²SCAN", "starting_structure": "a calculated one, made by putting other elements into a structure from the Materials Project or the Crystallography Open Database and relaxing it with the learned potential PET-OMat"}, "values": {"electronic_permittivity": 6.85, "refractive_index": 2.62, "principal_refractive_indices": [2.603, 2.614, 2.636], "birefringence": 0.033, "reflectance_below_the_gap": 0.2, "electronic_polarisability_Å3_per_formula_unit": 21.6, "electronic_permittivity_tensor": [[6.85, 0, -0.04], [0, 6.78, 0], [-0.04, 0, 6.93]], "born_charges_e": [{"site": "Cu", "mean": 0.88, "tensor": [[0.83, 0, -0.07], [0, 0.9, 0], [0.04, 0, 0.92]]}, {"site": "Mn", "mean": 1.92, "tensor": [[2.01, 0, -0.31], [0, 1.77, 0], [0.13, 0, 1.99]]}, {"site": "Ga", "mean": 2.67, "tensor": [[2.62, 0, 0.05], [0, 2.95, 0], [0.14, 0, 2.43]]}, {"site": "Se1", "mean": -1.91, "tensor": [[-1.22, 0, -0.03], [0, -2.49, 0], [-0.28, 0, -2.01]]}, {"site": "Se2", "mean": -1.71, "tensor": [[-2.17, 0, -0.07], [0, -1.27, 0], [-0.25, 0, -1.68]]}, {"site": "Se3", "mean": -1.86, "tensor": [[-2.08, 0, 0.43], [0, -1.85, 0], [0.22, 0, -1.64]]}]}, "ground_state": {"method": "r²SCAN", "program": "dft", "energy_above_hull_meV_per_atom": 22, "magnetic_order": "antiferromagnetic"}, "notes_on_the_results": {"notes": ["Those differ slightly, which adds to the error of any difference between the runs, and can by itself fail a check.", "The field's first k-mesh was too coarse, so HSE06's response is from a finer one.", "Where the gap without exact exchange is narrow or closed, as it is here, HSE06's electronic permittivity can be far off.", "The remaining notes are on the crystal's structure and ground state.", "Without a U, the gap in r²SCAN of a compound with moments on an open d shell can be several times too narrow."]}, "run_times": {"this_property": ["HSE06 single point (12 atoms, 48 k-points, spin-polarised): 97 s on 16 vCPUs (AMD EPYC).", "HSE06 DFPT permittivity and Born charges with their ground state (12 atoms, 48 k-points, spin-polarised): 40 min on 32 vCPUs (AMD EPYC).", "PBEsol+U single point, 4 runs (12 atoms, spin-polarised): from 12 s (24 k-points, light settings) to 26 s (48 k-points) on 4 vCPUs (AMD EPYC), summing to 75 s.", "PBEsol+U single point (12 atoms, 160 k-points, spin-polarised): 32 s on 16 vCPUs (AMD EPYC).", "PBEsol+U search for the lowest filling of the orbitals, 2 runs (12 atoms, 12 k-points, spin-polarised, light settings): 12 to 22 s each on 4 vCPUs (AMD EPYC).", "PBEsol+U single point with band energies, 2 runs (12 atoms, 160 k-points, spin-polarised): 26 s (bands at 14 k-points) and 64 s (bands at 245 k-points) on 16 vCPUs (AMD EPYC).", "HSE06 DFPT permittivity and Born charges with their ground state (12 atoms, 120 k-points, further k-points of its own for the field's response, spin-polarised): 2.3 h on 32 vCPUs (AMD EPYC).", "Together these used 96 vCPU-hours."]}}